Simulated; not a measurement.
{"formula": "ZrFeNi", "space_group": "Imma", "property": "plasma frequency and Fermi velocity", "method": {"name": "r²SCAN", "program": "The DFT code and BoltzTraP2 26.3.1", "known_error": "In our tests on 28 metals, its plasma frequencies missed the measured ones by 13% in the median and were mostly too high, most of all in the magnets Fe and FeSn, at 1.7 and 2.6 times the measured."}, "notes": ["BoltzTraP2 interpolated the bands from 2573 irreducible k-points. The sums over the Fermi surface are at 300 K, without spin–orbit coupling, averaged over magnetic domains. The plasma frequency is Drude's, unscreened. All electrons are taken to have one mean free path λ, which isn't calculated. Correlations that make electrons heavier are left out.", "These are the figures of the magnetic order that is given, and can change much with that order.", "The remaining notes are on the crystal's structure and ground state.", "r²SCAN puts the magnetic metals Cr, Fe and Co too low in energy beside many of their compounds, so one that has been made can seem unstable, most of all where that element is among its competing phases.", "r²SCAN can give a metal moments that are too large, or that the real one lacks, and can choose the wrong order."], "caution": "The crystal's structure or ground state is in some doubt; see the notes after the results.", "values": {"plasma_frequency_eV": 1.9, "rms_fermi_velocity_1e5_m_per_s": 1.44, "resistivity_times_mean_free_path_1e-16_ohm_m2": 21.4, "lowest_plasma_frequency_eV": 1.69, "highest_plasma_frequency_eV": 2.19, "resistivity_times_mean_free_path_along_best_axis_1e-16_ohm_m2": 16.6, "resistivity_times_mean_free_path_along_worst_axis_1e-16_ohm_m2": 26.0}, "structure": {"cell": {"a": 4.886, "b": 5.003, "c": 7.05}, "sites": [["Zr", "4e", 0, 0.25, 0.622], ["Fe", "4c", 0.25, 0.25, 0.25], ["Ni", "4a", 0, 0, 0]], "relaxed_in": "r²SCAN", "starting_structure": "a calculated one from the Alexandria database"}, "ground_state": {"method": "r²SCAN", "program": "dft", "energy_above_hull_meV_per_atom": 79, "magnetic_order": "antiferromagnetic"}, "notes_on_the_results": {"notes": ["The plasma frequency is 2.19 eV along a, 1.80 along c and 1.69 along b, with a root mean square of 1.90. On their own k-mesh, these sums have 0.96 states per eV and atom at the Fermi level.", "The resistivity times λ is 16.6 × 10⁻¹⁶ Ω m² along a, 24.1 along c and 26.0 along b, with a harmonic mean of 21.4.", "The remaining notes are on the crystal's structure and ground state.", "In its magnetic order, a distortion strains the crystal by up to 0.3%, which is averaged out in the structure that is given."]}, "run_times": {"this_property": ["r²SCAN single point with band energies, 13 runs (12 atoms, 500 k-points, spin-polarised): from 37 s (bands at 134 k-points) to 73 s (bands at 428 k-points) on 16 vCPUs, summing to 11 min.", "BoltzTraP2, band interpolation and Boltzmann transport, 4 runs (12 atoms, 18 bands): from 9 s (134 irreducible k-points) to 45 s (2,573 irreducible k-points) on 4 vCPUs (AMD EPYC), summing to 74 s.", "Together these used 2.9 vCPU-hours."]}}